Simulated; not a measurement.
{"subject": "AlP with C on 1.56% of the Al sites (3.8×10²⁰ cm⁻³)", "series": ["Dopants on 1.56% of the Al sites of AlP (3.8×10²⁰ cm⁻³)", "C on Al in AlP"], "host": {"name": "AlP", "space_group": "F-43m", "conventional_vectors_ang": {"a": [5.478, 0.0, 0.0], "b": [0.0, 5.478, 0.0], "c": [0.0, 0.0, 5.478]}, "about": "Its lattice was relaxed beforehand in our DFT code, with r²SCAN.", "conduction_edge_at": "X", "valence_edge_at": "Γ"}, "cell": {"about": "One neutral dopant in a periodic cell with the undoped lattice, so the dopants form an ordered array, all of them substitutional, with no pairs, clusters or compensating defects. It doesn't show whether so much can be dissolved, or how much of it would be active in a real sample. In particular, one neutral dopant can't form a negative DX centre by taking another's electron.", "formula": "Al63P64C", "nearest_dopants_apart_ang": 15.5, "vectors_ang": [[0.0, 10.957, 10.957], [10.957, 0.0, 10.957], [10.957, 10.957, 0.0]]}, "structure": {"method": "r²SCAN in VASP 6.6.1 (our patched build), on a k-mesh of 3×3×3, through Γ, with our own optimiser. PBEsol first relaxed 6 starts with no symmetry in a cell of 64 atoms: the dopant on its site, with its neighbours moved out or in, with a bond broken in either of two ways, and shaken. r²SCAN then relaxed the lowest few there, each with the symmetry that it nearly had, and the best once more with no symmetry and a bond stretched. The lowest, and up to three others that might be lower at this concentration, were then relaxed in this cell. A form with less symmetry is taken only if it's lower by about 0.03 eV. In r²SCAN, a dopant whose valence differs from the replaced atom's began with a moment, and unless one is given lost it, or was lower without it. A hybrid's own relaxation, which wasn't run, might trap a carrier that this leaves free.", "site": "Al site, beside 4 P", "point_group": "-43m", "keeps_the_site's_symmetry": true, "dopant's_move_ang": 0.0, "bonds_ang": ["P 2.043", "P 2.043", "P 2.043", "P 2.043"], "moment_bohr_magnetons": 0.81, "the_replaced_atom's_bonds_ang": ["P 2.372", "P 2.372", "P 2.372", "P 2.372"], "atoms_near_the_dopant_ang": ["C 0.000 0.000 0.000", "P 1.180 -1.180 -1.180", "P -1.180 1.180 -1.180", "P -1.180 -1.180 1.180", "P 1.180 1.180 1.180", "Al 2.672 2.672 -0.015", "Al -2.672 -2.672 -0.015", "Al 2.672 -0.015 2.672", "Al 0.014 -2.672 2.672", "Al -2.672 -0.015 -2.672", "Al 0.015 2.672 -2.672", "Al -0.015 2.672 2.672", "Al -2.672 0.014 2.672", "Al -2.672 2.672 0.015", "Al -0.015 -2.672 -2.672", "Al 2.672 0.015 -2.672", "Al 2.672 -2.672 0.015"]}, "lattice_strain": {"method": "r²SCAN in VASP 6.6.1 (our patched build): the doped cell's stress, less the undoped cell's and corrected for the plane waves' cutoff and the forces left on its atoms, over the host's stiffness. This is the strain that would free the cell, to first order, averaged over the dopant's orientations. It includes the free carriers' own effect. The bands below are at the undoped lattice, and the gap's further change is the undoped host's under this strain, in r²SCAN.", "known_error": "Against measured lattices, for 17 dopants in Si, Ge, diamond, GaAs, GaSb and two oxides, the median error in the strain over the dopants' density was 0.25 Å³, or 9%, with every sign right, which passed our check. In those oxides, Nb's in SrTiO₃ was 1% too large, and Sn's in In₂O₃ 37% too small. It has no layered host.", "mean_linear_strain_percent": -0.292, "linear_strain_over_the_dopants'_density_ang3": -7.69, "gap's_further_change_eV": -0.016}, "bands": {"method": "Each method is a self-consistent run in VASP 6.6.1 (our patched build) on the structure above, with a Gaussian smearing of 0.08 eV and no spin–orbit coupling. Our own script unfolds its orbitals by projecting them on the host's Bloch states. A doped cell's band edge is where most of the weight of the host's edge state has gone, so the dopant's own states may lie in the gap beyond it. Where the dopant splits degenerate states, an edge or valley is the mean of those that fold onto one k-point of the cell. Changes are from the same cell with no dopant, and an edge's own shift is against the mean potential at the cores of the host's atoms beyond the dopant's neighbours. A share on an atom is that of the weight within all the atoms' spheres. Carriers count as free where over half of their orbital (or 35%, if that gives a whole number of them) lies on the host's few states nearest the edge, or nearly all on its nearest dozen, and the edge itself holds some. Two filled orbitals that share one such state evenly count as one. The plane waves reach 430 eV, with the PAW files Al_GW, C_GW and P_GW. Levels are from the doped cell's valence edge, and their ranges are over the k-points that were run. The dopant's own are the states with over a quarter of their weight on it, within the energies that were looked at.", "known_error": "Which of a dopant's carriers are bound, and its own levels, weren't checked against measurements, and one dopant in a cell can't be a mixture of charge states. Mo on 6.25% of In₂O₃'s In sites has no free electrons here in HSE06, though measured Mo-doped films have 2 to 5×10²⁰ cm⁻³. In our tests on F in ZnO and Al in Si, a cutoff of 620 eV with finer grids moved the meta-GGAs' change of gap, Fermi level and mass by at most 1%. For Al in 54 atoms of Si, a finer k-mesh moved HSE06's by 3%, 1% and under 1%. The array's shape matters. For 147 dopants in two shapes of cell, scaled to one concentration, r²SCAN's change of gap differed by a median of 0.012 eV (28% of it), and for one in ten by over 0.04 eV, or more than its own size.", "r²SCAN, a meta-GGA": {"k_mesh": "3×3×3, through Γ", "spin": "It was started with a moment, and the array's moments are all parallel. An edge's level is the two spins' mean.", "outcome": "It gives no free carriers to the host's bands. The Fermi level lies in a partly filled band of the dopant's own making.", "moment_bohr_magnetons": {"cell": 0.81, "in_the_dopant's_sphere": 0.11, "in_its_neighbours'": 0.15}, "undoped_gap_eV": 1.933, "gap_change_eV": -0.018, "conduction_edge": {"shift_eV": -0.001, "weight_kept_percent": 96, "on_the_dopant_percent": 1.7, "minority_spin_over_majority_eV": 0.014}, "valence_edge": {"shift_eV": 0.017, "weight_kept_percent": 98, "on_the_dopant_percent": 0.2, "minority_spin_over_majority_eV": 0.006}, "conduction_band_at_the_level_that_one_electron_for_each_dopant_would_reach": {"slope_over_the_undoped_band's": 0.92, "at_each_pair_of_k_points": [0.91, 0.93], "with_only_the_seven_nearest_put_down_to_the_array": 0.91, "with_the_array's_own_slowing": 0.85, "weight_kept_percent": 84, "on_the_dopant_percent": 4.9, "mostly_in_its_shell": "p", "on_the_replaced_atom_when_undoped_percent": 0.8}, "impurity_bands_in_the_gap": [{"spin": "majority", "mean_eV": 1.5, "range_eV": [1.25, 1.58], "filled_percent": 90, "on_the_dopant_percent": 23, "on_its_neighbours_percent": 40, "can_hold_electrons": 1}, {"spin": "minority", "mean_eV": 1.75, "range_eV": [1.5, 1.83], "filled_percent": 10, "on_the_dopant_percent": 22, "on_its_neighbours_percent": 37, "can_hold_electrons": 1}], "energies_looked_at_eV": [-1.2, 4.2]}, "TASK, a meta-GGA made for band gaps": {"k_mesh": "3×3×3, through Γ", "spin": "It was started with a moment, and the array's moments are all parallel. An edge's level is the two spins' mean.", "outcome": "It gives no free carriers.", "moment_bohr_magnetons": {"cell": 0.94, "in_the_dopant's_sphere": 0.14, "in_its_neighbours'": 0.17}, "undoped_gap_eV": 2.492, "gap_change_eV": -0.026, "conduction_edge": {"shift_eV": -0.004, "weight_kept_percent": 95, "on_the_dopant_percent": 2.1, "minority_spin_over_majority_eV": 0.031}, "valence_edge": {"shift_eV": 0.023, "weight_kept_percent": 98, "on_the_dopant_percent": 0.2, "minority_spin_over_majority_eV": 0.008}, "gap_between_the_cell's_filled_and_empty_bands_at_the_k_points_run_eV": 0.055, "conduction_band_at_the_level_that_one_electron_for_each_dopant_would_reach": {"slope_over_the_undoped_band's": 0.89, "at_each_pair_of_k_points": [0.87, 0.9], "with_only_the_seven_nearest_put_down_to_the_array": 0.88, "with_the_array's_own_slowing": 0.82, "weight_kept_percent": 83, "on_the_dopant_percent": 5.7, "mostly_in_its_shell": "p", "on_the_replaced_atom_when_undoped_percent": 0.8}, "impurity_bands_in_the_gap": [{"spin": "majority", "mean_eV": 1.76, "range_eV": [1.53, 1.82], "filled_percent": 97, "on_the_dopant_percent": 25, "on_its_neighbours_percent": 43, "can_hold_electrons": 1}, {"spin": "minority", "mean_eV": 2.1, "range_eV": [1.88, 2.16], "filled_percent": 3, "on_the_dopant_percent": 24, "on_its_neighbours_percent": 42, "can_hold_electrons": 1}], "energies_looked_at_eV": [-1.0, 4.9], "notes": ["The cell's own gap is narrower than that between these edges, since other states lie between them."]}, "LAK, a meta-GGA made for gaps and bonding": {"k_mesh": "3×3×3, through Γ", "spin": "It was started with a moment, and the array's moments are all parallel. An edge's level is the two spins' mean.", "outcome": "It gives no free carriers.", "moment_bohr_magnetons": {"cell": 0.95, "in_the_dopant's_sphere": 0.13, "in_its_neighbours'": 0.17}, "undoped_gap_eV": 2.398, "gap_change_eV": -0.024, "conduction_edge": {"shift_eV": -0.007, "weight_kept_percent": 95, "on_the_dopant_percent": 2.2, "minority_spin_over_majority_eV": 0.023}, "valence_edge": {"shift_eV": 0.017, "weight_kept_percent": 98, "on_the_dopant_percent": 0.2, "minority_spin_over_majority_eV": 0.007}, "gap_between_the_cell's_filled_and_empty_bands_at_the_k_points_run_eV": 0.07, "conduction_band_at_the_level_that_one_electron_for_each_dopant_would_reach": {"slope_over_the_undoped_band's": 0.88, "at_each_pair_of_k_points": [0.86, 0.9], "with_only_the_seven_nearest_put_down_to_the_array": 0.87, "with_the_array's_own_slowing": 0.79, "weight_kept_percent": 80, "on_the_dopant_percent": 5.8, "mostly_in_its_shell": "p", "on_the_replaced_atom_when_undoped_percent": 0.8}, "impurity_bands_in_the_gap": [{"spin": "majority", "mean_eV": 1.76, "range_eV": [1.52, 1.82], "filled_percent": 97, "on_the_dopant_percent": 23, "on_its_neighbours_percent": 42, "can_hold_electrons": 1}, {"spin": "minority", "mean_eV": 2.12, "range_eV": [1.89, 2.19], "filled_percent": 3, "on_the_dopant_percent": 22, "on_its_neighbours_percent": 39, "can_hold_electrons": 1}], "energies_looked_at_eV": [-1.2, 4.5], "notes": ["The cell's own gap is narrower than that between these edges, since other states lie between them."]}, "no_result": {"HSE06": "It wasn't run in this cell."}, "agreement": "The methods agree on the number of free carriers. At the undoped lattice the gap narrows in r²SCAN, TASK and LAK."}, "run_times": ["PBEsol relaxation of a doped cell in VASP, 6 runs (64 atoms): 211 to 491 s each on 8 vCPUs (AMD EPYC, Intel Xeon).", "r²SCAN relaxation of a doped cell in VASP (64 atoms): 740 s on 16 vCPUs (Intel Xeon).", "r²SCAN relaxation of a doped cell in VASP, 2 runs (64 to 128 atoms): 2,322 to 4,254 s each on 32 vCPUs (AMD EPYC).", "r²SCAN bands of the doped cell in VASP (128 atoms): 2,382 s on 32 vCPUs (Intel Xeon).", "r²SCAN bands of the undoped cell in VASP (128 atoms): 941 s on 32 vCPUs (Intel Xeon).", "TASK bands of the doped cell in VASP (128 atoms): 1,732 s on 32 vCPUs (AMD EPYC).", "TASK bands of the undoped cell in VASP (128 atoms): 1,002 s on 32 vCPUs (AMD EPYC).", "LAK bands of the doped cell in VASP (128 atoms): 2,105 s on 32 vCPUs (Intel Xeon).", "LAK bands of the undoped cell in VASP (128 atoms): 1,032 s on 32 vCPUs (AMD EPYC).", "r²SCAN stress of the doped cell in VASP (128 atoms): 3,654 s on 32 vCPUs (Intel Xeon).", "r²SCAN stress of the undoped cell in VASP (128 atoms): 1,229 s on 32 vCPUs (AMD EPYC)."]}